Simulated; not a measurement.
{"fragment": "Hf(N(CH3)2)Cp", "formula": "HfC7H11N", "abbreviations": {"Cp": "cyclopentadienyl, C5H5"}, "face": "HfN(100)", "about": "Part of a network of reactions for the thermal atomic layer deposition of HfN on itself. The slab was cut from the crystal at rev-vdW-DF2's lattice (a = 4.529 Å), and is 6.9 Å thick, with its lowest 50% of atoms held and Hf and N outermost. In rev-vdW-DF2 it had the lowest surface energy of 6 endings with the film's own formula, of 6 low-index faces that aren't polar, each in its smallest cell. In rev-vdW-DF2's tests of this slab with Cl, CO and an adatom, a finer k-mesh than the energies' moved an energy of adsorption by up to 0.02 eV (1.1%), a wider cell (where the site was the same) by 0.01 eV (0.6%), and more held layers by 0.07 eV (3.0%), where the percentages are of those energies' mean size. Its low work function can bring the program's warning of density in the vacuum, but 7.5 Å more vacuum moved the energies of NH₃, NH₂ and Br by at most 0.001 eV (0.1% of their binding). Vibrations are taken on a rigid slab, so by the reduced mass the stretch of a bond to one of its N, other than H's, can be a quarter or more too low.", "method": "Plane-wave PAW DFT. rev-vdW-DF2 made the structures and vibrations, from starts that learned potentials proposed, and r²SCAN+rVV10, optB88-vdW and RPBE are single points on those structures. optB88-vdW is close kin to rev-vdW-DF2, so their agreement shows little, and RPBE has no dispersion, so it binds large fragments too weakly. A star marks what is adsorbed. Each fragment is alone in its cell on a clean face, where a film that grows is crowded and rough. Energies are electronic, with no zero-point energy unless they say so. The slab is Hf40N40, with its lowest 40 atoms held, in a cell of 1.03 nm² by 25 Å, with a dipole correction. Its k-mesh is 2×2 shifted for structures and 3×3 for energies, which are extrapolated from a Gaussian smearing of 0.2 eV. Each energy had a search for lower electronic states. rev-vdW-DF2's also tested for a magnet, and the other methods have spin only where it found one. Free molecules and solids were relaxed in rev-vdW-DF2 too, in cells and meshes of their own, and each method has one cutoff for them and the slab. Atoms count as bonded within 1.22 times the sum of their covalent radii plus 0.1 Å, and hollows of different stacking aren't told apart. Wavenumbers are with the slab held still, so by the reduced mass the stretch of a bond to one of its atoms is too low, by up to about half where that atom is much the lighter.", "search": "The learned potential PET-MAD relaxed 112 starts, which were made by docking it at random sites. It then tried 96 changes to the lowest. Another learned potential relaxed 144 more starts. DFT relaxed 2 of the proposed structures.", "known_errors": ["Against 9 binding energies of H, O and small molecules on Ru, Rh and Ir, derived from measurements, the mean absolute error was 0.33 eV (29% of the mean size) in rev-vdW-DF2, 0.49 (43%) in r²SCAN+rVV10, 0.33 (29%) in optB88-vdW and 0.29 (25%) in RPBE. In rev-vdW-DF2, all of them were too strong. RPBE's error is mostly that of NH₃ and two alkanes, which it binds too weakly or not at all. In rev-vdW-DF2, 7 differences between them of over 0.2 eV (0.61 on average) were 25% off, and 100% had the right sign. So rev-vdW-DF2 missed our pass mark (0.2 eV and 25%, with differences under 50% off and 85% right in sign). Trends between faces are barely tested. No measured case had a halogen, a precursor or a large ligand, or was on Mo or a compound.", "In all 26 whole reactions that were checked against tabulated enthalpies (of metal halides, carbonyls and RuO₄), all four methods put the way from the gaseous precursor to the film too far uphill, by a mean 1.6 to 1.9 eV a molecule (47% to 57% of the mean size). Their spread doesn't show this error, and how it's shared among the steps is unknown.", "A random 75 early fragments were searched again, about three times as hard and from another seed. In rev-vdW-DF2 that found a state over 0.1 eV lower (3% of a mean formation energy) in 6 of them, by at most 0.8 eV. The larger ones among them had had about 50 to 65 starts on PET-MAD, where later ones have 112."], "first_starts_that_became_something_else_on_PET-MAD": {"HfH(cyclo[CCHCHCHCH])(N(CH3)2)*": 3}, "formation_energy_eV": {"reaction": "Hf(solid) + 7 CH4(g) + NH3(g) → Hf(N(CH3)2)(Cp)* + 10 H2(g)", "rev-vdW-DF2": 4.66, "r²SCAN+rVV10": 5.15, "optB88-vdW": 4.35, "RPBE": 7.36, "range": "3.01 eV, 56% of their mean size (0.80 eV without RPBE)", "signs": "agree"}, "in_rev-vdW-DF2": {"bonded": "Hf to 4 Hf and 1 N; N to 1 Hf; C to 1 Hf", "bonds_to_the_slab_Å": {"Hf1–N(s)": [2.12], "Hf1–Hf(s)": [3.1, 3.14, 3.15, 3.16], "N6–Hf(s)": [2.33], "C19–Hf(s)": [2.82]}, "own_bonds_Å": {"Hf1–N6": 2.22, "C2–N6": 1.47, "N6–C7": 1.47, "Hf1–C11": 2.49, "Hf1–C13": 2.54, "C11–C13": 1.42, "Hf1–C15": 2.54, "C13–C15": 1.42, "Hf1–C17": 2.5, "C15–C17": 1.42, "Hf1–C19": 2.47, "C11–C19": 1.44, "C17–C19": 1.44}, "bader_charge_e": -0.18, "bader_charges_e": {"Hf1": 1.27, "C2": 0.3, "N6": -1.22, "C7": 0.3, "C11": -0.15, "C13": -0.15, "C15": -0.15, "C17": -0.15, "C19": -0.29}, "work_function_eV": {"clean": 2.87, "with_it": 2.87}, "d_band_centre_of_the_bonded_atoms_when_clean_eV": 1.44, "largest_move_of_a_slab_atom_Å": 0.12, "wavenumbers_cm-1": "48 70 76 84 91 92 122 138 158 223 241 249 254 267 271 296 386 478 583 588 731 746 767 805 820 853 863 892 972 982 1024 1033 1047 1062 1094 1099 1112 1199 1228 1326 1349 1363 1387 1401 1406 1409 1423 1433 1445 2784 2793 2884 2888 2968 2986 2993 3117 3130 3146 3150", "structure_Å": "Hf1 0.00 0.00 2.07; C2 2.30 1.97 2.94; H3 2.90 1.12 2.57; H4 2.22 1.90 4.04; H5 2.85 2.91 2.72; N6 0.97 1.98 2.30; C7 0.17 3.04 2.92; H8 0.15 2.94 4.03; H9 -0.87 3.00 2.55; H10 0.59 4.04 2.70; C11 -1.83 -1.08 3.38; H12 -2.87 -0.85 3.18; C13 -1.00 -0.47 4.35; H14 -1.28 0.36 4.99; C15 0.27 -1.12 4.33; H16 1.13 -0.85 4.95; C17 0.24 -2.13 3.35; H18 1.05 -2.83 3.11; C19 -1.06 -2.13 2.75; H20 -1.49 -2.95 2.16; Hf(s) -1.05 -2.08 -0.07; Hf(s) 1.02 2.04 -0.03; Hf(s) -2.10 1.02 -0.04; Hf(s) 2.07 -1.07 -0.04; N(s) 0.00 0.00 -0.05"}, "run_times": ["a search for a fragment's poses with the learned potential PET-MAD (100 atoms): 852 s on 16 vCPUs (Intel Xeon).", "relaxations with a learned potential, and not DFT (100 atoms): 36 s on one shared H100.", "rev-vdW-DF2 relaxation of a slab, 3 runs (80 to 100 atoms): 41 to 461 s each on 16 vCPUs (AMD EPYC).", "rev-vdW-DF2 single point on a slab, with a search for lower electronic states, 3 runs (80 to 100 atoms): 50 to 666 s each on 16 vCPUs (AMD EPYC, Intel Xeon).", "r²SCAN+rVV10 single point on a slab, with a search for lower electronic states, 2 runs (80 to 100 atoms): 185 to 382 s each on 16 vCPUs (AMD EPYC, Intel Xeon).", "optB88-vdW single point on a slab, with a search for lower electronic states, 2 runs (80 to 100 atoms): 68 to 222 s each on 16 vCPUs (AMD EPYC, Intel Xeon).", "RPBE single point on a slab, with a search for lower electronic states, 2 runs (80 to 100 atoms): 60 to 74 s each on 16 vCPUs (AMD EPYC).", "rev-vdW-DF2 force constants of an adsorbate by finite differences in the DFT code, 4 runs (100 atoms): 636 to 1,655 s each on 16 vCPUs (AMD EPYC, Intel Xeon)."]}